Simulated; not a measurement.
{"formula": "U2Ni12P7", "space_group": "P-6", "property": "Bader charges", "method": {"name": "r²SCAN, with Bader's analysis of the density", "program": "our DFT code", "known_error": "In our tests on over 100 crystals, our DFT code's and VASP's mean charges of an element differed by 0.01 e in the median, and by about 0.3 e at most, in perchlorates, where our DFT code's match a calculation with all the electrons."}, "notes": ["Sites are numbered by element in the order of the structure's list, and are given only where an element's atoms differ by 0.05 e or more.", "A Bader charge is not an oxidation state: in a salt it's usually smaller, and in an alloy it also counts how the atoms share the space.", "Our own script averages the atoms' charges, and gives any maximum of the density on a bond between two like atoms of a non-metal or metalloid to those atoms.", "Electrons between the atoms, as in an electride, count as an atom's unless the density has a maximum there.", "The values leave out spin–orbit coupling.", "The remaining notes are on the crystal's structure and ground state.", "A partly filled 5f shell has several states in r²SCAN, and a calculation can end in one that is up to 0.1 eV per atom above the lowest, with another gap and another ranking of the magnetic orders. In our tests, r²SCAN's volumes for metals with moments on uranium ran from 4% too small to 7% too large.", "DFT can miss strong correlation in the 5f bands of uranium, so the real states at the Fermi level may be quite different.", "r²SCAN can give a metal moments that are too large, or that the real one lacks, and can choose the wrong order."], "caution": "The crystal's structure or ground state is in some doubt; see the notes after the results.", "values": {"mean_charges_e": {"U": 1.59, "Ni": 0.11, "P": -0.65}, "charges_of_unlike_sites_e": {"Ni1": 0.03, "Ni2": 0.08, "Ni3": 0.03, "Ni4": 0.31, "P1": -0.39, "P2": -0.68, "P3": -0.7}, "mean_basin_volumes_Å3": {"U": 18.2, "Ni": 10.4, "P": 14.0}}, "structure": {"cell": {"a": 9.038, "c": 3.671}, "sites": [["U", "1a", 0, 0, 0], ["U", "1d", "1/3", "2/3", 0.5], ["Ni", "3j", 0.0991, 0.3938, 0], ["Ni", "3j", 0.3943, 0.2114, 0], ["Ni", "3k", 0.0494, 0.7646, 0.5], ["Ni", "3k", 0.5474, 0.1212, 0.5], ["P", "1e", "2/3", "1/3", 0], ["P", "3j", 0.0715, 0.6292, 0], ["P", "3k", 0.2658, 0.0402, 0.5]], "relaxed_in": "r²SCAN", "starting_structure": "a calculated one from the Materials Project"}, "ground_state": {"method": "r²SCAN", "program": "our DFT code", "energy_above_hull_meV_per_atom": 9, "magnetic_order": "antiferromagnetic", "kind_of_order_is_decided_in_this_method": false}, "notes_on_the_results": {"notes": ["The remaining notes are on the crystal's structure and ground state.", "The ground state's moments on uranium are the spins alone, without the orbital moments that spin–orbit coupling brings. The real moments on uranium, and their order, may be quite different, and in many such metals they vanish.", "The magnetic order is undecided, since a further order might lie lower by a rougher run, and the search that included it couldn't be completed.", "In its magnetic order, a distortion strains the crystal by up to 0.7% and shifts atoms by up to 0.03 Å, which is averaged out in the structure that is given."]}, "run_times": {"this_property": ["Our DFT code, r²SCAN single point with Bader charges (42 atoms, 252 k-points, spin-polarised): 74 min on 16 vCPUs (AMD EPYC)."]}}